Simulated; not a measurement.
{"formula": "FeAuF6", "space_group": "R-3", "property": "surface energy and band edges", "of": {"face": "(1 1 -2 0)", "termination": "F, with F at 0.13 Å and F at 0.31 Å beneath it as cut"}, "method": {"name": "r²SCAN+U (U = 2.5 eV on Fe) on a slab, with HSE06 for the band edges that are marked so", "program": "dft", "known_error": "Magnets with a gap are untested, and on ten faces of other crystals ionisation energies were on average 0.8 eV too low in r²SCAN and 0.4 eV off in HSE06, and up to 1.7 and 1.1 too low. No slab in those tests had a U."}, "notes": ["The slab was started in the crystal's magnetic order, and no other was tried at the face.", "The band edges are the crystal's own, and leave out the face's states in the gap.", "The moments are sizes, for each element's outermost atoms, however deep those lie. Each is within a sphere whose radius is about 0.4 of its atom's shortest bond, so a change in that bond at the face changes the value by that alone.", "The cut breaks 4.8 Au–F (2.11 Å) and 4.8 Fe–F (1.93 Å) bonds per nm², for the two new faces together.", "With a U, the d or f electrons at a face may have several states, and no other was sought.", "The slab is bare and stoichiometric. A learned potential (PET-OMat) chose its cut and starting positions, from which r²SCAN+U relaxed it, with its middle held. A reconstruction may have been missed.", "The values leave out spin–orbit coupling.", "The remaining notes are on the crystal's structure and ground state.", "r²SCAN+U can choose the wrong magnetic order, or give one to a crystal that really has none."], "caution": "Some of these results are doubtful; see the notes after them.", "values": {"surface_energy_J_per_m2": 0.29, "ionisation_energy_eV": 8.97, "electron_affinity_eV": 7.66, "ionisation_energy_hse06_eV": 10.02, "electron_affinity_hse06_eV": 7.33, "gap_at_face_eV": 1.02, "empty_surface_states_below_conduction_bottom_eV": 0.28, "tensile_surface_stress_averaged_over_directions_N_per_m": 0.5, "outer_atoms_move_out_from_slab_middle_A": {"F": -0.09}, "moment_within_spheres_of_topmost_atoms_μB": {"Au": 0.02, "Fe": 3.79}, "their_moment_within_spheres_in_the_crystal_μB": {"Au": 0.99, "Fe": 4.0}}, "structure": {"cell": {"a": 5.136, "c": 14.135}, "sites": [["Fe", "3a", 0, 0, 0], ["Au", "3b", 0, 0, 0.5], ["F", "18f", 0.0168, 0.3735, 0.7457]], "relaxed_in": "r²SCAN+U (U = 2.5 eV on Fe)", "starting_structure": "a calculated one, made by putting other elements into a structure from the Materials Project or the Crystallography Open Database and relaxing it with the learned potential PET-OMat", "slab": {"atoms": 48, "thickness_A": 15.4, "surface_cell": {"a": 5.57, "b": 7.57, "gamma": 83.7}}}, "ground_state": {"method": "r²SCAN+U", "program": "dft", "energy_above_hull_meV_per_atom": 88, "magnetic_order": "ferrimagnetic"}, "notes_on_the_results": {"notes": ["Relaxing moves F atoms by up to 1.7 Å, so the values are of a face that has rearranged, and may no longer end as it was cut.", "The remaining notes are on the crystal's structure and ground state.", "The crystal has moments on Au, which has no U, and in our tests on such compounds the gap in r²SCAN+U was typically a third of HSE06's."]}, "run_times": {"this_property": ["The learned potential PET-OMat, first guess at the structure, which DFT may not use (8 atoms): 14 s on 4 vCPUs (AMD EPYC).", "The learned potential PET-OMat, screening and relaxations of candidate slabs, 3 runs (at most 96 atoms): from 79 s (1 face) to 9.5 min (14 faces) on 16 vCPUs (AMD EPYC), summing to 13 min.", "r²SCAN+U relaxation in a fixed cell, 7 runs (spin-polarised, cell with vacuum): from 37 s (32 atoms, 9 k-points, 6 steps) to 6.5 min (80 atoms, 15 k-points, 7 steps) on 16 vCPUs (Intel Xeon), summing to 15 min.", "r²SCAN+U single point, 11 runs (spin-polarised): from 13 s (32 atoms, 12 k-points, cell with vacuum) to 7.9 min (40 atoms, 110 k-points, cell with vacuum) on 16 vCPUs, summing to 19 min.", "r²SCAN+U single point (8 atoms, 120 k-points, spin-polarised): 26 s on 4 vCPUs (Intel Xeon).", "r²SCAN+U single point with band energies, 3 runs (spin-polarised, cell with vacuum): from 68 s (48 atoms, 12 k-points, bands at 29 k-points) to 5.3 min (40 atoms, 110 k-points, bands at 38 k-points) on 16 vCPUs (Intel Xeon), summing to 10 min.", "r²SCAN+U single point with band energies (8 atoms, 4×4×4 k-mesh, bands at 1 k-point, spin-polarised): 7 s on 4 vCPUs (Intel Xeon).", "HSE06 single point with band energies (8 atoms, 4×4×4 k-mesh, bands at 2 k-points, spin-polarised): 19 s on 16 vCPUs (AMD EPYC).", "HSE06 single point, 3 runs (spin-polarised, cell with vacuum): from 2.2 min (32 atoms, 6 k-points) to 8.5 min (48 atoms, 8 k-points) on 16 vCPUs (Intel Xeon), summing to 13 min.", "Together these used 19 vCPU-hours.", "These runs were for 3 cuts of its faces together."]}}